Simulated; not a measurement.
{"formula": "TlHCl4", "space_group": "C2/c", "property": "spin–orbit splittings at the band edges", "method": {"name": "r²SCAN with spin–orbit coupling", "program": "dft", "known_error": "In our tests on 11 semiconductors with no atom heavier than tellurium, r²SCAN's split-off energies were typically 5% under the measured ones (in Carrier and Wei, arXiv:cond-mat/0403409), while its gaps are usually too narrow, and its spin splittings have had only one test against measurement (Sakano et al., arXiv:1205.3005)."}, "notes": ["The bands, and so the gap, were made self-consistent with spin–orbit coupling, with no atom moved.", "The crystal has an inversion, which with time reversal keeps every level twofold, so no band's spins are split.", "Coordinates of k are in the reciprocal axes of the conventional cell.", "The remaining notes are on the crystal's structure and ground state.", "The gap of a halide in r²SCAN+rVV10 is typically 25 to 35% too narrow, by our tests."], "values": {"r²SCAN_gap_without_the_coupling_eV": 2.68, "r²SCAN_gap_with_the_coupling_eV": 2.69, "valence_top_at": "near k = (0.36, 0, 0.2)", "conduction_bottom_at": "Γ", "valence_spin_splitting_meV": 0, "valence_spin_splitting_coefficient_α_eV_Å": 0, "conduction_spin_splitting_meV": 0, "conduction_spin_splitting_coefficient_α_eV_Å": 0}, "structure": {"cell": {"a": 5.78, "b": 17.74, "c": 6.568, "beta": 94.7}, "sites": [["Tl", "4e", 0, 0.0557, 0.25], ["H", "4e", 0, 0.6532, 0.25], ["Cl", "8f", 0.2297, 0.3424, 0.8912], ["Cl", "8f", 0.2474, 0.0528, 0.593]], "relaxed_in": "r²SCAN+rVV10", "starting_structure": "a calculated one from the Alexandria database"}, "ground_state": {"method": "r²SCAN+rVV10", "program": "dft", "energy_above_hull_meV_per_atom": 54, "magnetic_order": "none"}, "notes_on_the_results": {"notes": ["Without the coupling, neither edge is a threefold level that lies clear of the other bands, so no split-off energy is given."]}, "run_times": {"this_property": ["r²SCAN single point, 2 runs (12 atoms): 13 s (36 k-points) and 24 s (108 k-points) on 4 vCPUs (Intel Xeon).", "r²SCAN single point with band energies (12 atoms, 36 k-points, bands at 65 k-points): 12 s on 16 vCPUs (Intel Xeon).", "r²SCAN single point with band energies (12 atoms, 36 k-points, bands at 15 k-points): 13 s on 4 vCPUs (Intel Xeon).", "r²SCAN+SOC single point with band energies (12 atoms, 36 k-points, with a search for the band edges over many further k-points): 18 s on 16 vCPUs (Intel Xeon).", "Together these used 11 vCPU-minutes."]}}